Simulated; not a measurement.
{"material": "amorphous Ti₀.₇Sc₀.₃O₁.₈₅ on In₂AsP", "family": "amorphous insulators on silicon, germanium and other cubic channels", "design": {"channel": "In2AsP", "host": "Ti", "guest": "Sc", "share": 0.3, "nitrogen": 0}, "what": "one periodic stack of amorphous Ti₀.₇Sc₀.₃O₁.₈₅ and In₂AsP(001), with two interfaces", "formula": "In48Sc16Ti37As20O110P20", "method": "A stack is periodic, with two abrupt interfaces on In₂AsP(001), and has no native oxide, interlayer, hydrogen or fixed charge. Both of the channel's faces end in In. The insulator has just enough extra anions to take the electrons of the faces' cut bonds. The channel is an unstrained, ordered cell of eight atoms, and not a random alloy. The insulator was melted and quenched between the faces by the learned potential PET-MAD, with every mass set to 25 u, under restraints that keep the channel whole, its back bonds free of anions, the anions apart and the film unpolarised. Then r²SCAN relaxed it for up to about eight steps at one k-point, with the channel's inner planes held, and lined up the two sides by the potentials at their atoms. The insulator's edges are medians over 6 cells of the glass alone, which PET-MAD quenched and r²SCAN relaxed. They are from PBE0 with 1/ε∞ of exact exchange, in one snapshot of PET-MAD's zero-point and 300 K vibrations. The channel's edges are HSE06's at r²SCAN's lattice, with the valence edge raised as spin–orbit coupling raises r²SCAN's. The code is our DFT code, but for the channel's lattice and spin–orbit shift and the glass's ε∞, which are VASP's.", "check_against_measurements": {"summary": "This method failed its check, against internal photoemission from one group on 12 channels and photoemission from seven groups on silicon. Between channels, a change in the insulator's conduction edge over the channel's valence edge was 0.68 eV off (root mean square), where 0.5 was allowed and predicting no change gives 0.70. A change of insulator was 0.69 eV off for electrons, against 0.64, and 0.87 for holes, against 0.92. Without silica, both were about twice as far off as predicting no change. Against internal photoemission, the conduction edges of insulators other than silica lay 0.5 eV too low on silicon, on average, and 0.5 eV too high on germanium. Barriers for holes were 0.7 eV too high on average, and Al₂O₃'s and HfO₂'s on silicon 0.9 to 2.3 eV too high. Nine of the alloy channels weren't compared, SiGe among them. The channel's gap, which the barrier for electrons subtracts, is unchecked, as are the density, the permittivity and the bonds.", "properties": {}}, "caveats": ["The potential feels no long-range field, and it sets where the ions near the interface end up, and so the interface's dipole. Melting eight pairs again in r²SCAN moved their mean barriers by up to 0.7 eV, and the standard errors leave that out.", "A stack has a gap if r²SCAN gives it over 0.3 eV at its one k-point. The others are averaged in, and the mean is unsound if they are the majority.", "By our own rule, a cell is partly crystallised if its cations' strongest Bragg peak is over half a perfect crystal's. Glassy ones have 0.15 to 0.4 of it, and some lie between.", "The hybrid's gaps of these glasses can miss those of real films by about 2 eV either way. Silica's is 9.9 eV against a measured 8.9 (Afanas'ev and Stesmans, 2000)."], "this_stack": {"electron_barrier_ev": 2.063, "hole_barrier_ev": 2.074, "r2scan_gap_at_one_k_point_ev": 1.491}, "mean_of_all_stacks": {"electron_barrier_ev": 1.786, "hole_barrier_ev": 2.351, "percent_with_a_gap": 100.0}, "partly_crystallised": false, "strongest_bragg_peak_of_the_cations": 0.2, "mean_atom_of_the_channel_faces": {"bonds_to_insulator_anions": 2.375, "bonds_to_insulator_cations": 0.312, "bonds_along_the_face": 0.0, "share_with_under_four_bonds": 0.0}, "largest_force_left_ev_angstrom": 0.094, "quench_ps": 14.7, "structure_from_learned_potential": {"lattice_angstrom": [[12.012, 0.0, 0.0], [0.0, 12.012, 0.0], [0.0, 0.0, 31.217]], "sites_fractional": [["In", 0.013, 0.9939, 0.4706], ["In", 0.2709, 0.2874, 0.493], ["In", 0.9689, 0.4668, 0.489], ["In", 0.252, 0.7874, 0.4794], ["In", 0.4884, 0.9881, 0.4773], ["In", 0.7343, 0.2593, 0.4943], ["In", 0.5174, 0.5312, 0.4776], ["In", 0.7546, 0.7689, 0.4841], ["P", 0.1235, 0.3758, 0.4408], ["As", 0.3715, 0.1408, 0.4383], ["P", 0.1288, 0.8749, 0.4233], ["As", 0.366, 0.6372, 0.4348], ["P", 0.632, 0.3819, 0.4363], ["As", 0.8707, 0.1386, 0.4374], ["P", 0.6311, 0.8843, 0.4322], ["As", 0.8753, 0.6245, 0.439], ["In", 0.0069, 0.2519, 0.3872], ["In", 0.2544, 0.0115, 0.3839], ["In", 1.0, 0.7421, 0.3841], ["In", 0.2421, 0.5005, 0.3875], ["In", 0.5079, 0.2542, 0.3873], ["In", 0.7523, 0.0102, 0.3853], ["In", 0.5064, 0.7535, 0.3856], ["In", 0.7504, 0.504, 0.3858], ["P", 0.125, 0.125, 0.3367], ["As", 0.375, 0.375, 0.3367], ["P", 0.125, 0.625, 0.3367], ["As", 0.375, 0.875, 0.3367], ["P", 0.625, 0.125, 0.3367], ["As", 0.875, 0.375, 0.3367], ["P", 0.625, 0.625, 0.3367], ["As", 0.875, 0.875, 0.3367], ["In", 0.004, 0.0, 0.2886], ["In", 0.246, 0.25, 0.2886], ["In", 0.004, 0.5, 0.2886], ["In", 0.246, 0.75, 0.2886], ["In", 0.504, 0.0, 0.2886], ["In", 0.746, 0.25, 0.2886], ["In", 0.504, 0.5, 0.2886], ["In", 0.746, 0.75, 0.2886], ["P", 0.125, 0.375, 0.2405], ["As", 0.375, 0.125, 0.2405], ["P", 0.125, 0.875, 0.2405], ["As", 0.375, 0.625, 0.2405], ["P", 0.625, 0.375, 0.2405], ["As", 0.875, 0.125, 0.2405], ["P", 0.625, 0.875, 0.2405], ["As", 0.875, 0.625, 0.2405], ["In", 0.004, 0.25, 0.1924], ["In", 0.246, 0.0, 0.1924], ["In", 0.004, 0.75, 0.1924], ["In", 0.246, 0.5, 0.1924], ["In", 0.504, 0.25, 0.1924], ["In", 0.746, 0.0, 0.1924], ["In", 0.504, 0.75, 0.1924], ["In", 0.746, 0.5, 0.1924], ["P", 0.125, 0.125, 0.1443], ["As", 0.375, 0.375, 0.1443], ["P", 0.125, 0.625, 0.1443], ["As", 0.375, 0.875, 0.1443], ["P", 0.625, 0.125, 0.1443], ["As", 0.875, 0.375, 0.1443], ["P", 0.625, 0.625, 0.1443], ["As", 0.875, 0.875, 0.1443], ["In", 0.011, 0.9947, 0.0966], ["In", 0.2525, 0.242, 0.095], ["In", 0.0084, 0.4972, 0.0937], ["In", 0.2535, 0.7412, 0.0948], ["In", 0.504, 0.9999, 0.096], ["In", 0.7464, 0.2509, 0.0954], ["In", 0.4978, 0.5106, 0.0943], ["In", 0.7477, 0.746, 0.0951], ["P", 0.1317, 0.3615, 0.0434], ["As", 0.3749, 0.116, 0.0453], ["P", 0.1358, 0.8753, 0.047], ["As", 0.3571, 0.608, 0.0421], ["P", 0.6291, 0.3854, 0.0487], ["As", 0.8695, 0.109, 0.0498], ["P", 0.6235, 0.8712, 0.048], ["As", 0.8732, 0.6163, 0.0439], ["In", 0.9976, 0.233, 0.0045], ["In", 0.2707, 0.9695, 0.9919], ["In", 0.9885, 0.7704, 0.006], ["In", 0.2337, 0.4137, 0.9745], ["In", 0.5023, 0.2611, 0.0052], ["In", 0.7191, 0.0147, 0.0003], ["In", 0.4911, 0.7491, 0.0052], ["In", 0.7684, 0.4673, 0.9946], ["O", 0.966, 0.9614, 0.7758], ["O", 0.538, 0.4355, 0.7941], ["O", 0.0256, 0.4598, 0.9338], ["O", 0.7226, 0.9417, 0.7712], ["O", 0.5139, 0.197, 0.6189], ["O", 0.9997, 0.2814, 0.6083], ["O", 0.3379, 0.33, 0.663], ["O", 0.6056, 0.6735, 0.5002], ["O", 0.6695, 0.1074, 0.8516], ["O", 0.9691, 0.7731, 0.8245], ["O", 0.153, 0.045, 0.5073], ["Sc", 0.8101, 0.2152, 0.8347], ["Sc", 0.6566, 0.3376, 0.7692], ["O", 0.2955, 0.9167, 0.7779], ["O", 0.3725, 0.8856, 0.5082], ["Sc", 0.6488, 0.16, 0.9145], ["Ti", 0.8406, 0.7097, 0.8505], ["Sc", 0.3119, 0.2333, 0.6116], ["Ti", 0.6477, 0.6922, 0.6773], ["Ti", 0.5536, 0.9797, 0.6678], ["Ti", 0.8121, 0.7723, 0.5857], ["O", 0.6941, 0.7017, 0.6145], ["Sc", 0.226, 0.9806, 0.6387], ["Ti", 0.1172, 0.8298, 0.9029], ["O", 0.867, 0.4769, 0.6005], ["Ti", 0.795, 0.0134, 0.6524], ["O", 0.0135, 0.5553, 0.6509], ["Sc", 0.8295, 0.2228, 0.7145], ["O", 0.9646, 0.7614, 0.6006], ["Ti", 0.3341, 0.0602, 0.7425], ["Sc", 0.3952, 0.7519, 0.6426], ["O", 0.1157, 0.325, 0.6909], ["O", 0.413, 0.7263, 0.8907], ["O", 0.016, 0.2264, 0.9347], ["O", 0.4032, 0.2887, 0.8365], ["O", 0.419, 0.8857, 0.9692], ["O", 0.7172, 0.4922, 0.7567], ["Sc", 0.659, 0.9218, 0.8362], ["O", 0.9848, 0.9178, 0.9054], ["O", 0.1544, 0.6937, 0.8722], ["Ti", 0.603, 0.1283, 0.5739], ["O", 0.9916, 0.1537, 0.7222], ["O", 0.6225, 0.5517, 0.8698], ["O", 0.1617, 0.082, 0.7811], ["O", 0.5507, 0.2017, 0.7803], ["O", 0.8845, 0.9116, 0.5075], ["O", 0.1612, 0.1478, 0.6408], ["Ti", 0.9872, 0.3947, 0.8045], ["Ti", 0.9742, 0.5929, 0.5874], ["O", 0.5429, 0.5356, 0.5535], ["O", 0.8371, 0.9408, 0.5991], ["O", 0.8094, 0.603, 0.8112], ["O", 0.4795, 0.7651, 0.5819], ["Sc", 0.4143, 0.3116, 0.9019], ["O", 0.4798, 0.0411, 0.7188], ["O", 0.4053, 0.4915, 0.7135], ["O", 0.4045, 0.37, 0.9672], ["O", 0.4843, 0.1541, 0.8918], ["O", 0.1009, 0.9592, 0.5951], ["Ti", 0.2408, 0.8214, 0.733], ["O", 0.7471, 0.0102, 0.9328], ["O", 0.8552, 0.912, 0.688], ["O", 0.0911, 0.2844, 0.7945], ["O", 0.2125, 0.2342, 0.5532], ["O", 0.8827, 0.3049, 0.7774], ["O", 0.2847, 0.4031, 0.784], ["O", 0.7366, 0.1106, 0.5378], ["O", 0.9498, 0.1034, 0.8332], ["O", 0.3941, 0.4747, 0.8758], ["Sc", 0.2681, 0.3772, 0.7176], ["O", 0.7465, 0.1644, 0.769], ["Ti", 0.1613, 0.6294, 0.6599], ["Ti", 0.1582, 0.1811, 0.9141], ["O", 0.0535, 0.7227, 0.9459], ["Ti", 0.9118, 0.347, 0.9206], ["Ti", 0.447, 0.6258, 0.7358], ["O", 0.9546, 0.5023, 0.7448], ["O", 0.2498, 0.9722, 0.7039], ["O", 0.8558, 0.745, 0.7516], ["O", 0.2692, 0.8316, 0.6043], ["O", 0.6854, 0.0627, 0.6968], ["O", 0.1682, 0.7329, 0.7723], ["Ti", 0.6234, 0.2943, 0.6454], ["Ti", 0.8372, 0.8899, 0.9242], ["O", 0.584, 0.3363, 0.914], ["O", 0.0373, 0.5247, 0.5437], ["O", 0.8649, 0.872, 0.9809], ["O", 0.5648, 0.8823, 0.8934], ["Sc", 0.3881, 0.5859, 0.9222], ["O", 0.4143, 0.3907, 0.505], ["O", 0.8751, 0.3371, 0.9812], ["O", 0.3685, 0.7524, 0.7141], ["Sc", 0.2588, 0.2389, 0.8039], ["O", 0.7079, 0.35, 0.8328], ["Ti", 0.8514, 0.8892, 0.7455], ["Ti", 0.0677, 0.5928, 0.9137], ["Ti", 0.6265, 0.0699, 0.7562], ["O", 0.7877, 0.4661, 0.9266], ["O", 0.2004, 0.0981, 0.9574], ["O", 0.4253, 0.6069, 0.7927], ["Ti", 0.4946, 0.3913, 0.5564], ["O", 0.5341, 0.6487, 0.9526], ["Sc", 0.6092, 0.7106, 0.8969], ["Ti", 0.1357, 0.0931, 0.5593], ["O", 0.298, 0.0599, 0.5878], ["O", 0.667, 0.7474, 0.8347], ["O", 0.8252, 0.9019, 0.8539], ["O", 0.592, 0.2703, 0.5414], ["O", 0.1995, 0.1344, 0.8602], ["Sc", 0.631, 0.5906, 0.8028], ["O", 0.6164, 0.148, 0.9788], ["O", 0.1315, 0.6514, 0.6001], ["O", 0.6987, 0.8153, 0.5463], ["Ti", 0.6849, 0.4166, 0.8856], ["O", 0.0701, 0.5306, 0.8143], ["Sc", 0.3948, 0.9239, 0.5704], ["Ti", 0.4178, 0.869, 0.9081], ["Ti", 0.0271, 0.1386, 0.7776], ["Ti", 0.4018, 0.4519, 0.8159], ["O", 0.1681, 0.5215, 0.7035], ["Ti", 0.0179, 0.4512, 0.6935], ["O", 0.6466, 0.0254, 0.6196], ["O", 0.1344, 0.7873, 0.5271], ["O", 0.8626, 0.3484, 0.5251], ["O", 0.8825, 0.1303, 0.6564], ["O", 0.3505, 0.9551, 0.8682], ["O", 0.2287, 0.8736, 0.9329], ["O", 0.7396, 0.2659, 0.6094], ["O", 0.5663, 0.4191, 0.6266], ["Ti", 0.5018, 0.139, 0.8315], ["O", 0.1607, 0.7705, 0.6829], ["O", 0.4259, 0.9352, 0.6405], ["Ti", 0.1174, 0.8008, 0.5823], ["O", 0.941, 0.357, 0.8579], ["O", 0.9421, 0.6233, 0.8815], ["O", 0.8479, 0.656, 0.552], ["O", 0.2395, 0.3066, 0.9181], ["O", 0.5416, 0.0014, 0.8024], ["Ti", 0.0911, 0.6767, 0.8172], ["Ti", 0.8695, 0.338, 0.5871], ["O", 0.1246, 0.9131, 0.8474], ["Ti", 0.9664, 0.9474, 0.8365], ["O", 0.3607, 0.0995, 0.8043], ["O", 0.7752, 0.6195, 0.6898], ["O", 0.975, 0.1054, 0.5506], ["O", 0.6121, 0.8457, 0.6791], ["O", 0.5131, 0.0377, 0.5442], ["Ti", 0.8573, 0.0169, 0.5487], ["Sc", 0.4145, 0.4764, 0.6471], ["O", 0.6708, 0.2983, 0.7015], ["O", 0.5942, 0.6667, 0.7394], ["O", 0.9122, 0.3422, 0.6823], ["O", 0.7908, 0.2547, 0.9011], ["Ti", 0.251, 0.9957, 0.829], ["O", 0.2988, 0.2063, 0.738], ["O", 0.3727, 0.3813, 0.5879], ["Ti", 0.8273, 0.5893, 0.7446], ["O", 0.7732, 0.7514, 0.9094], ["Ti", 0.5964, 0.6901, 0.5614], ["Ti", 0.0339, 0.2187, 0.6608], ["O", 0.2289, 0.5607, 0.9396], ["O", 0.5142, 0.633, 0.6619], ["O", 0.3078, 0.6088, 0.6416]]}, "structure_after_r2scan": {"lattice_angstrom": [[12.012, 0.0, 0.0], [0.0, 12.012, 0.0], [0.0, 0.0, 31.217]], "sites_fractional": [["In", 0.0091, 0.9915, 0.4713], ["In", 0.2678, 0.2857, 0.4934], ["In", 0.9631, 0.4602, 0.4896], ["In", 0.2466, 0.7852, 0.4786], ["In", 0.4835, 0.9846, 0.4772], ["In", 0.7312, 0.2522, 0.4942], ["In", 0.5155, 0.5268, 0.4784], ["In", 0.7503, 0.7669, 0.4834], ["P", 0.1209, 0.3743, 0.4409], ["As", 0.3698, 0.1398, 0.4385], ["P", 0.1252, 0.8744, 0.4227], ["As", 0.364, 0.634, 0.4357], ["P", 0.6311, 0.3799, 0.4367], ["As", 0.8687, 0.1362, 0.4375], ["P", 0.6273, 0.8825, 0.4321], ["As", 0.874, 0.6219, 0.4401], ["In", 0.0053, 0.2503, 0.3874], ["In", 0.2534, 0.0108, 0.3843], ["In", 0.9973, 0.7391, 0.3845], ["In", 0.2411, 0.4991, 0.3878], ["In", 0.5071, 0.2535, 0.3876], ["In", 0.7507, 0.0081, 0.3855], ["In", 0.5033, 0.7504, 0.3861], ["In", 0.7494, 0.5028, 0.3864], ["P", 0.125, 0.125, 0.3367], ["As", 0.375, 0.375, 0.3367], ["P", 0.125, 0.625, 0.3367], ["As", 0.375, 0.875, 0.3367], ["P", 0.625, 0.125, 0.3367], ["As", 0.875, 0.375, 0.3367], ["P", 0.625, 0.625, 0.3367], ["As", 0.875, 0.875, 0.3367], ["In", 0.004, 0.0, 0.2886], ["In", 0.246, 0.25, 0.2886], ["In", 0.004, 0.5, 0.2886], ["In", 0.246, 0.75, 0.2886], ["In", 0.504, 0.0, 0.2886], ["In", 0.746, 0.25, 0.2886], ["In", 0.504, 0.5, 0.2886], ["In", 0.746, 0.75, 0.2886], ["P", 0.125, 0.375, 0.2405], ["As", 0.375, 0.125, 0.2405], ["P", 0.125, 0.875, 0.2405], ["As", 0.375, 0.625, 0.2405], ["P", 0.625, 0.375, 0.2405], ["As", 0.875, 0.125, 0.2405], ["P", 0.625, 0.875, 0.2405], ["As", 0.875, 0.625, 0.2405], ["In", 0.004, 0.25, 0.1924], ["In", 0.246, 0.0, 0.1924], ["In", 0.004, 0.75, 0.1924], ["In", 0.246, 0.5, 0.1924], ["In", 0.504, 0.25, 0.1924], ["In", 0.746, 0.0, 0.1924], ["In", 0.504, 0.75, 0.1924], ["In", 0.746, 0.5, 0.1924], ["P", 0.125, 0.125, 0.1443], ["As", 0.375, 0.375, 0.1443], ["P", 0.125, 0.625, 0.1443], ["As", 0.375, 0.875, 0.1443], ["P", 0.625, 0.125, 0.1443], ["As", 0.875, 0.375, 0.1443], ["P", 0.625, 0.625, 0.1443], ["As", 0.875, 0.875, 0.1443], ["In", 0.0104, 0.9951, 0.0965], ["In", 0.2535, 0.24, 0.0943], ["In", 0.0075, 0.4975, 0.0934], ["In", 0.2533, 0.7406, 0.0947], ["In", 0.502, 0.002, 0.0949], ["In", 0.7468, 0.25, 0.0949], ["In", 0.4964, 0.5106, 0.0939], ["In", 0.748, 0.7458, 0.095], ["P", 0.1271, 0.3577, 0.0439], ["As", 0.3763, 0.1193, 0.042], ["P", 0.135, 0.8742, 0.0477], ["As", 0.3529, 0.6044, 0.0416], ["P", 0.6305, 0.3875, 0.0484], ["As", 0.8666, 0.1056, 0.0492], ["P", 0.6214, 0.8691, 0.0482], ["As", 0.8719, 0.6154, 0.0434], ["In", 0.9928, 0.2299, 0.0036], ["In", 0.2695, 0.9638, 0.9921], ["In", 0.987, 0.7704, 0.0064], ["In", 0.2278, 0.407, 0.9756], ["In", 0.5063, 0.2681, 0.0027], ["In", 0.7175, 0.0101, 0.9998], ["In", 0.4939, 0.7411, 0.0054], ["In", 0.7655, 0.4709, 0.9928], ["O", 0.9533, 0.9397, 0.7745], ["O", 0.5288, 0.4364, 0.7926], ["O", 0.0253, 0.4533, 0.9341], ["O", 0.7123, 0.9298, 0.7712], ["O", 0.5091, 0.1895, 0.6175], ["O", 0.9933, 0.2652, 0.6087], ["O", 0.3345, 0.3207, 0.6628], ["O", 0.6072, 0.6668, 0.5011], ["O", 0.664, 0.0996, 0.8508], ["O", 0.9648, 0.7603, 0.8236], ["O", 0.1555, 0.0345, 0.5062], ["Sc", 0.8007, 0.2036, 0.8331], ["Sc", 0.6372, 0.3273, 0.7678], ["O", 0.2851, 0.9104, 0.7772], ["O", 0.3695, 0.8791, 0.5075], ["Sc", 0.645, 0.1497, 0.9142], ["Ti", 0.8413, 0.696, 0.8524], ["Sc", 0.3076, 0.2254, 0.611], ["Ti", 0.6401, 0.6764, 0.6791], ["Ti", 0.5458, 0.9682, 0.6684], ["Ti", 0.8117, 0.7623, 0.5867], ["O", 0.6928, 0.6934, 0.6154], ["Sc", 0.2247, 0.9721, 0.6383], ["Ti", 0.1127, 0.8245, 0.9035], ["O", 0.8665, 0.4642, 0.6014], ["Ti", 0.7875, 0.0021, 0.6521], ["O", 0.0105, 0.5467, 0.6516], ["Sc", 0.8268, 0.2143, 0.7154], ["O", 0.9635, 0.7527, 0.6011], ["Ti", 0.3272, 0.0493, 0.7435], ["Sc", 0.3982, 0.7448, 0.6432], ["O", 0.1133, 0.3152, 0.6903], ["O", 0.4159, 0.7054, 0.8988], ["O", 0.0085, 0.2228, 0.9336], ["O", 0.4014, 0.2798, 0.8372], ["O", 0.4165, 0.8752, 0.9693], ["O", 0.7169, 0.4752, 0.7579], ["Sc", 0.6527, 0.906, 0.8366], ["O", 0.9794, 0.9079, 0.9056], ["O", 0.1526, 0.6889, 0.8731], ["Ti", 0.5998, 0.1208, 0.5737], ["O", 0.9898, 0.1443, 0.7224], ["O", 0.6166, 0.5371, 0.8702], ["O", 0.1517, 0.0797, 0.7848], ["O", 0.5387, 0.1898, 0.7795], ["O", 0.8792, 0.9038, 0.5057], ["O", 0.16, 0.1388, 0.6414], ["Ti", 0.984, 0.3919, 0.8053], ["Ti", 0.9722, 0.5823, 0.5878], ["O", 0.5399, 0.529, 0.5533], ["O", 0.8349, 0.9333, 0.5987], ["O", 0.8093, 0.5877, 0.8128], ["O", 0.4802, 0.7601, 0.5823], ["Sc", 0.4079, 0.3, 0.9017], ["O", 0.4731, 0.0287, 0.7196], ["O", 0.4001, 0.4825, 0.7131], ["O", 0.4053, 0.3861, 0.9648], ["O", 0.478, 0.1402, 0.8923], ["O", 0.0996, 0.9504, 0.5943], ["Ti", 0.2356, 0.8123, 0.7325], ["O", 0.7399, 0.0019, 0.9318], ["O", 0.8407, 0.8937, 0.6864], ["O", 0.0929, 0.2845, 0.7979], ["O", 0.2086, 0.2266, 0.5527], ["O", 0.8931, 0.2801, 0.7786], ["O", 0.2817, 0.3928, 0.7847], ["O", 0.7335, 0.102, 0.5378], ["O", 0.9415, 0.0927, 0.8307], ["O", 0.3884, 0.4639, 0.8775], ["Sc", 0.2657, 0.3658, 0.7178], ["O", 0.7358, 0.1585, 0.7683], ["Ti", 0.1595, 0.62, 0.6597], ["Ti", 0.1507, 0.1703, 0.9168], ["O", 0.0556, 0.7163, 0.9475], ["Ti", 0.907, 0.3451, 0.9203], ["Ti", 0.4359, 0.6135, 0.7392], ["O", 0.9524, 0.4886, 0.7459], ["O", 0.2455, 0.9631, 0.7036], ["O", 0.8384, 0.7302, 0.7514], ["O", 0.2679, 0.8218, 0.6036], ["O", 0.6766, 0.0462, 0.6974], ["O", 0.1632, 0.7239, 0.7717], ["Ti", 0.6192, 0.2849, 0.6446], ["Ti", 0.8319, 0.8817, 0.9239], ["O", 0.5782, 0.3238, 0.9138], ["O", 0.0353, 0.5123, 0.5444], ["O", 0.8607, 0.8681, 0.9808], ["O", 0.5592, 0.867, 0.8935], ["Sc", 0.3977, 0.5572, 0.93], ["O", 0.412, 0.3866, 0.505], ["O", 0.8705, 0.3365, 0.9805], ["O", 0.3645, 0.7413, 0.7147], ["Sc", 0.2565, 0.2296, 0.8055], ["O", 0.6993, 0.3396, 0.8303], ["Ti", 0.838, 0.8744, 0.7446], ["Ti", 0.074, 0.5864, 0.9159], ["Ti", 0.6182, 0.0584, 0.7564], ["O", 0.7835, 0.4598, 0.9247], ["O", 0.1779, 0.0891, 0.9624], ["O", 0.3996, 0.5999, 0.7944], ["Ti", 0.4924, 0.3839, 0.5566], ["O", 0.5492, 0.6309, 0.957], ["Sc", 0.6052, 0.6964, 0.8987], ["Ti", 0.1368, 0.083, 0.558], ["O", 0.2944, 0.0519, 0.5866], ["O", 0.6614, 0.7329, 0.8351], ["O", 0.82, 0.8902, 0.8536], ["O", 0.5885, 0.2621, 0.5405], ["O", 0.1997, 0.1218, 0.8642], ["Sc", 0.6357, 0.5783, 0.8049], ["O", 0.6157, 0.1462, 0.9785], ["O", 0.1289, 0.6412, 0.6002], ["O", 0.7003, 0.8057, 0.5469], ["Ti", 0.681, 0.4011, 0.8848], ["O", 0.0694, 0.5237, 0.8152], ["Sc", 0.3921, 0.9147, 0.5698], ["Ti", 0.4124, 0.8519, 0.9089], ["Ti", 0.0204, 0.1483, 0.7793], ["Ti", 0.3937, 0.4472, 0.8175], ["O", 0.1657, 0.5109, 0.7033], ["Ti", 0.0163, 0.4412, 0.6936], ["O", 0.6398, 0.0153, 0.6201], ["O", 0.1302, 0.7789, 0.5269], ["O", 0.8596, 0.3405, 0.5252], ["O", 0.8743, 0.1189, 0.6585], ["O", 0.3446, 0.9272, 0.8651], ["O", 0.2242, 0.8736, 0.9328], ["O", 0.7347, 0.2541, 0.6086], ["O", 0.5619, 0.4092, 0.6253], ["Ti", 0.4963, 0.1273, 0.8322], ["O", 0.1574, 0.7609, 0.6823], ["O", 0.4165, 0.9299, 0.6407], ["Ti", 0.1169, 0.7922, 0.5823], ["O", 0.9345, 0.36, 0.8579], ["O", 0.9437, 0.6178, 0.8832], ["O", 0.8464, 0.6433, 0.5538], ["O", 0.2394, 0.2914, 0.9231], ["O", 0.5357, 0.9902, 0.8036], ["Ti", 0.0904, 0.6701, 0.818], ["Ti", 0.8661, 0.3264, 0.587], ["O", 0.1163, 0.9029, 0.8466], ["Ti", 0.96, 0.9354, 0.8338], ["O", 0.3546, 0.0882, 0.8057], ["O", 0.7672, 0.5993, 0.6899], ["O", 0.9739, 0.0927, 0.5467], ["O", 0.5924, 0.8285, 0.6781], ["O", 0.5103, 0.0298, 0.5438], ["Ti", 0.8536, 0.0074, 0.5477], ["Sc", 0.4102, 0.4678, 0.6466], ["O", 0.6648, 0.287, 0.7009], ["O", 0.5852, 0.6496, 0.7403], ["O", 0.9099, 0.3321, 0.6829], ["O", 0.785, 0.2502, 0.8992], ["Ti", 0.2439, 0.9857, 0.8301], ["O", 0.293, 0.1966, 0.7395], ["O", 0.3687, 0.3738, 0.5874], ["Ti", 0.8228, 0.5735, 0.7444], ["O", 0.7696, 0.7424, 0.9101], ["Ti", 0.5966, 0.6821, 0.5627], ["Ti", 0.0309, 0.2063, 0.6618], ["O", 0.2287, 0.5523, 0.9394], ["O", 0.5129, 0.6186, 0.6589], ["O", 0.3066, 0.6029, 0.6417]]}, "definitions": "The barrier for holes is the channel's valence edge less the insulator's, and that for electrons is the insulator's conduction edge less the channel's. By our own rule, the glass's valence edge passes over one filled level for every 20 anions, which in oxides usually puts it 0.2 to 0.7 eV under the highest, and with nitrogen can put it further. Its conduction edge passes over up to as many empty levels that are spread over fewer than ten atoms.", "run_times": ["r²SCAN and HSE06 on the channel's crystal in our DFT code (8 atoms): 118 s on 16 vCPUs (AMD EPYC).", "melt, quench and vibrations of the glass with PET-MAD, 6 runs (114 atoms): 959 to 2,454 s each on 4 vCPUs (AMD EPYC, Intel Xeon).", "r²SCAN relaxation of the glass in our DFT code, 6 runs (114 atoms): 148 to 847 s each on 16 vCPUs (AMD EPYC).", "levels of the glass in our DFT code, once with HSE06 and twice with dielectric-dependent PBE0, 6 runs (114 atoms): 301 to 576 s each on 16 vCPUs (AMD EPYC, Intel Xeon).", "melt and quench of the insulator on the channel with PET-MAD, 10 runs (251 atoms): 640 to 1,370 s each on 16 vCPUs (AMD EPYC, Intel Xeon).", "r²SCAN relaxation of the stack in our DFT code, 10 runs (251 atoms): 369 to 753 s each on 16 vCPUs (AMD EPYC, Intel Xeon)."]}